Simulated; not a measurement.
{"formula": "Sr3Al2(SeO3)6", "space_group": "R-3c", "property": "spin–orbit splittings at the band edges", "method": {"name": "r²SCAN with spin–orbit coupling", "program": "dft", "known_error": "In our tests on 11 semiconductors with no atom heavier than tellurium, r²SCAN's split-off energies were typically 5% under the measured ones (in Carrier and Wei, arXiv:cond-mat/0403409), while its gaps are usually too narrow, and its spin splittings have had only one test against measurement (Sakano et al., arXiv:1205.3005)."}, "notes": ["The bands, and so the gap, were made self-consistent with spin–orbit coupling, with no atom moved.", "The crystal has an inversion, which with time reversal keeps every level twofold, so no band's spins are split.", "Coordinates of k are in the reciprocal axes of the conventional cell.", "The remaining notes are on the crystal's structure and ground state.", "The gap in r²SCAN is typically 20 to 30% too narrow, by our tests."], "structure": {"cell": {"a": 8.732, "c": 38.166}, "sites": [["Sr", "18e", 0.4131, 0, 0.25], ["Al", "6a", 0, 0, 0.25], ["Al", "6b", 0, 0, 0], ["Se", "36f", 0.0039, 0.2825, 0.6948], ["O", "36f", 0.0239, 0.1833, 0.0308], ["O", "36f", 0.0578, 0.2357, 0.3865], ["O", "36f", 0.092, 0.2061, 0.2208]], "relaxed_in": "r²SCAN", "starting_structure": "a guess, made by putting other elements into another crystal's structure, and relaxing or resizing it with learned potentials"}, "values": {"r²SCAN_gap_without_the_coupling_eV": 4.38, "r²SCAN_gap_with_the_coupling_eV": 4.38, "valence_top_at": "zone-boundary point k = (0, 0.5, 1)", "conduction_bottom_at": "Γ", "valence_spin_splitting_meV": 0, "valence_spin_splitting_coefficient_α_eV_Å": 0, "conduction_spin_splitting_meV": 0, "conduction_spin_splitting_coefficient_α_eV_Å": 0}, "ground_state": {"method": "r²SCAN", "program": "dft", "energy_above_hull_meV_per_atom": 0, "magnetic_order": "none"}, "notes_on_the_results": {"notes": ["Without the coupling, neither edge is a threefold level that lies clear of the other bands, so no split-off energy is given."]}, "run_times": {"this_property": ["r²SCAN+SOC single point with band energies (58 atoms, 16 k-points, with a search for the band edges over many further k-points): 44 s on 16 vCPUs (AMD EPYC)."]}}